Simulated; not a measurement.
{"formula": "La2Mg2Sb3", "space_group": "C2/m", "property": "relaxed structure and formation energy", "method": {"name": "r²SCAN+rVV10", "program": "dft"}, "notes": ["A learned potential took the relaxation's first steps, and DFT finished it. No distortion of lower symmetry was looked for, except any that an order of spins or orbitals brings, so the crystal may be unstable against one.", "The values with spin–orbit coupling rest on a further run, with no atom moved and the spins started along c. All the others leave it out.", "The hull is built from a list of measured and predicted phases of these elements, in the same method. Most of those were relaxed by a learned potential and then loosely by DFT, which in a few left the potential's cell as it was.", "The states at the Fermi level are averaged over about 0.1 eV.", "A label such as La1 counts that element's sites, in the structure's order.", "The formation energy is relative to double hcp La, hcp Mg and rhombohedral Sb.", "Our list of phases has no other structure of this formula, so none was compared."], "caution": "Some of these results are doubtful; see the notes after them.", "values": {"formation_energy_eV_per_atom": -0.994, "energy_above_hull_meV_per_atom": 50, "cohesive_energy_eV_per_atom": 3.92, "band_gap_eV": 0.0, "states_at_fermi_level_per_eV_per_atom": 0.59, "unenhanced_sommerfeld_coefficient_mJ_per_K2_per_mol_of_atoms": 1.38, "density_g_per_cm3": 5.54, "volume_Å3_per_atom": 29.61, "magnetic_order": "ferromagnetic", "kind_of_order_is_decided_in_this_method": false, "net_moment_μB_per_formula_unit": 0.34, "formation_energy_with_spin_orbit_eV_per_atom": -0.996, "band_gap_with_spin_orbit_eV": 0.0, "dimensions_of_bonding": 3, "is_polar": false, "nearest_neighbours_Å": {"Mg–Sb": 2.8, "La–Sb": 3.22}, "neighbours": {"La1": "7 Sb at 3.37 to 3.49 Å, 3 Mg (2 at 3.79 and 1 at 3.80 Å) and 1 La at 3.92 Å", "La2": "6 Sb (2 at 3.22, 3 at 3.28 and 1 at 3.41 Å) and 4 Mg (2 at 3.69 and 2 at 3.77 Å)", "Mg1": "4 Sb (3 at 2.85 and 1 at 2.89 Å), 2 Mg at 3.29 Å and 3 La (2 at 3.69 and 1 at 3.80 Å)", "Mg2": "4 Sb (1 at 2.80, 2 at 2.82 and 1 at 2.89 Å), 2 Mg at 3.29 Å and 4 La (2 at 3.77 and 2 at 3.79 Å)", "Sb1": "4 Mg (2 at 2.82, 1 at 2.85 and 1 at 2.89 Å) and 3 La at 3.28 Å", "Sb2": "3 Mg (2 at 2.85 and 1 at 2.89 Å) and 4 La (1 at 3.37, 1 at 3.41 and 2 at 3.43 Å)", "Sb3": "1 Mg at 2.80 Å, 6 La (2 at 3.22, 2 at 3.41 and 2 at 3.49 Å) and 1 Sb at 3.42 Å"}, "lowest_mixture_of_other_formulas": [{"formula": "LaMg2Sb2", "space_group": "P-3m1", "share_of_atoms": 0.714, "formation_energy_eV_per_atom": -0.855, "structure_is_from": "Alexandria"}, {"formula": "LaSb", "space_group": "Fm-3m", "share_of_atoms": 0.286, "formation_energy_eV_per_atom": -1.52, "structure_is_from": "the Materials Project"}], "energy_above_that_mixture_meV_per_atom": 50}, "structure": {"cell": {"a": 16.609, "b": 4.523, "c": 13.262, "beta": 123.69}, "sites": [["La", "4i", 0.0954, 0, 0.4568], ["La", "4i", 0.2339, 0, 0.8388], ["Mg", "4i", 0.0942, 0, 0.1697], ["Mg", "4i", 0.4566, 0, 0.1829], ["Sb", "4i", 0.1147, 0, 0.9701], ["Sb", "4i", 0.334, 0, 0.6737], ["Sb", "4i", 0.4052, 0, 0.3513]], "relaxed_in": "r²SCAN+rVV10", "before_relaxation": {"source": "a calculated one from the Alexandria database", "space_group": "C2/m", "cell": {"a": 16.618, "b": 4.556, "c": 13.345, "beta": 123.82}, "sites": [["La", "4i", 0.0932, 0, 0.4532], ["La", "4i", 0.2348, 0, 0.8398], ["Mg", "4i", 0.0969, 0, 0.1725], ["Mg", "4i", 0.4559, 0, 0.1857], ["Sb", "4i", 0.1144, 0, 0.9689], ["Sb", "4i", 0.3317, 0, 0.6699], ["Sb", "4i", 0.4017, 0, 0.3534]]}}, "notes_on_the_results": {"notes": ["The relaxed crystal is itself among the listed phases, one from Alexandria.", "The magnetic order is undecided, since the lowest states are too close to rank with confidence. DFT often gives a metal weak moments that the real one lacks, so this one's may not be real.", "Its states at the Fermi level have no value with spin–orbit coupling, since the ground state and the further runs with it and without it don't all have the same net moment, which may or may not be the coupling's doing."], "on_the_method": {"known_error": "On compounds with a large volume per atom in our tests, it missed measured formation enthalpies by 0.06 eV per atom and volumes by 1.7% on average. Its competing phases and elements may have used any of our builds. Put on one zero, their energies agreed within 0.13 meV per atom in nine of ten, but about one magnetic run in fifty ended in another state."}}, "run_times": {"relaxation_and_ground_state": ["The learned potential PET-MAD, first guess at the structure, which DFT may not use (14 atoms): 15 s on 4 vCPUs (AMD EPYC).", "r²SCAN+rVV10 single point (14 atoms, 20 k-points, spin-polarised): 29 s on 4 vCPUs (AMD EPYC).", "r²SCAN+rVV10 single point, 14 runs: from 8 s (14 atoms, 108 k-points, light settings) to 61 s (14 atoms, 216 k-points, spin-polarised) on 16 vCPUs, summing to 6.0 min.", "r²SCAN+rVV10 relaxation (14 atoms, 108 k-points, spin-polarised, 6 steps): 50 s on 16 vCPUs (AMD EPYC).", "r²SCAN+rVV10 single point with band energies (14 atoms, 216 k-points, bands at 178 k-points, spin-polarised): 80 s on 16 vCPUs (AMD EPYC).", "r²SCAN+rVV10 single point with density of states, 2 runs (14 atoms, 54 k-points, 432-point k-mesh for the density of states, spin-polarised): 42 to 44 s each on 16 vCPUs (AMD EPYC).", "r²SCAN+rVV10+SOC single point with density of states (14 atoms, 54 k-points, 432-point k-mesh for the density of states): 2.5 min on 16 vCPUs (AMD EPYC).", "Together these used 3.3 vCPU-hours."]}}